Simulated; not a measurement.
{"formula": "Fe3RhPd2", "space_group": "Cmmm", "property": "Bader charges", "method": {"name": "r²SCAN, with Bader's analysis of the density", "program": "our DFT code", "known_error": "In our tests on over 100 crystals, our DFT code's and VASP's mean charges of an element differed by 0.01 e in the median, and by about 0.3 e at most, in perchlorates, where our DFT code's match a calculation with all the electrons."}, "notes": ["A Bader charge is not an oxidation state: in a salt it's usually smaller, and in an alloy it also counts how the atoms share the space.", "Our own script averages the atoms' charges, and gives any maximum of the density on a bond between two like atoms of a non-metal or metalloid to those atoms.", "Electrons between the atoms, as in an electride, count as an atom's unless the density has a maximum there.", "The remaining notes are on the crystal's structure and ground state.", "r²SCAN puts the magnetic metals Cr, Fe and Co too low in energy beside many of their compounds, so one that has been made can seem unstable, most of all where that element is among its competing phases.", "r²SCAN can give a metal moments that are too large, or that the real one lacks, and can choose the wrong order."], "caution": "The crystal's structure or ground state is in some doubt; see the notes after the results.", "structure": {"cell": {"a": 3.926, "b": 11.714, "c": 3.556}, "sites": [["Fe", "2a", 0, 0, 0], ["Fe", "4i", 0, 0.3374, 0], ["Rh", "2c", 0.5, 0, 0.5], ["Pd", "4j", 0, 0.1685, 0.5]], "relaxed_in": "r²SCAN", "starting_structure": "a calculated one from the Alexandria database"}, "values": {"mean_charges_e": {"Fe": 0.62, "Rh": -0.61, "Pd": -0.62}, "mean_basin_volumes_Å3": {"Fe": 10.8, "Rh": 16.4, "Pd": 16.4}}, "ground_state": {"method": "r²SCAN", "program": "our DFT code", "energy_above_hull_meV_per_atom": 59, "magnetic_order": "ferromagnetic"}, "notes_on_the_results": {"notes": ["The remaining notes are on the crystal's structure and ground state.", "The ground state leaves out spin–orbit coupling, which is strong on Rh, and can change or remove the moments, and with them the order and any gap."]}, "run_times": {"this_property": ["Our DFT code, r²SCAN single point with Bader charges (6 atoms, 1,080 k-points, spin-polarised): 1.7 min on 4 vCPUs (AMD EPYC)."]}}